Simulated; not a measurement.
{"material": "amorphous Al₀.₇Mg₀.₃O₁.₃₅ on GaSb", "family": "amorphous insulators on silicon, germanium and other cubic channels", "design": {"channel": "GaSb", "host": "Al", "guest": "Mg", "share": 0.3, "nitrogen": 0}, "what": "one periodic stack of amorphous Al₀.₇Mg₀.₃O₁.₃₅ and GaSb(001), with two interfaces", "formula": "Al56Ga48Mg24O120Sb40", "method": "A stack is periodic, with two abrupt interfaces on GaSb(001), and has no native oxide, interlayer, hydrogen or fixed charge. Both of the channel's faces end in Ga. The insulator has just enough extra anions to take the electrons of the faces' cut bonds. The insulator was melted and quenched between the faces by the learned potential PET-MAD, with every mass set to 25 u, under restraints that keep the channel whole, its back bonds free of anions, the anions apart and the film unpolarised. Then r²SCAN relaxed it for up to about eight steps at one k-point, with the channel's inner planes held, and lined up the two sides by the potentials at their atoms. The insulator's edges are medians over 6 cells of the glass alone, which PET-MAD quenched and r²SCAN relaxed. They are from PBE0 with 1/ε∞ of exact exchange, in one snapshot of PET-MAD's zero-point and 300 K vibrations. The channel's edges are HSE06's at r²SCAN's lattice, with the valence edge raised as spin–orbit coupling raises r²SCAN's. The code is our DFT code, but for the channel's lattice and spin–orbit shift and the glass's ε∞, which are VASP's.", "check_against_measurements": {"summary": "This method failed its check, against internal photoemission from one group on 12 channels and photoemission from seven groups on silicon. Between channels, a change in the insulator's conduction edge over the channel's valence edge was 0.68 eV off (root mean square), where 0.5 was allowed and predicting no change gives 0.70. A change of insulator was 0.69 eV off for electrons, against 0.64, and 0.87 for holes, against 0.92. Without silica, both were about twice as far off as predicting no change. Against internal photoemission, the conduction edges of insulators other than silica lay 0.5 eV too low on silicon, on average, and 0.5 eV too high on germanium. Barriers for holes were 0.7 eV too high on average, and Al₂O₃'s and HfO₂'s on silicon 0.9 to 2.3 eV too high. Nine of the alloy channels weren't compared, SiGe among them. The channel's gap, which the barrier for electrons subtracts, is unchecked, as are the density, the permittivity and the bonds.", "properties": {}}, "caveats": ["The potential feels no long-range field, and it sets where the ions near the interface end up, and so the interface's dipole. Melting eight pairs again in r²SCAN moved their mean barriers by up to 0.7 eV, and the standard errors leave that out.", "A stack has a gap if r²SCAN gives it over 0.3 eV at its one k-point. The others are averaged in, and the mean is unsound if they are the majority.", "By our own rule, a cell is partly crystallised if its cations' strongest Bragg peak is over half a perfect crystal's. Glassy ones have 0.15 to 0.4 of it, and some lie between.", "The hybrid's gaps of these glasses can miss those of real films by about 2 eV either way. Silica's is 9.9 eV against a measured 8.9 (Afanas'ev and Stesmans, 2000)."], "against_photoemission": "This very pair wasn't compared. In the check's Al₂O₃ on GaSb, the insulator's conduction edge over the channel's valence edge is within 0.1 eV of one group's measured value, and the barrier for holes is 1.14 eV above what follows from that group's gap of the insulator. This design may miss by another amount.", "this_stack": {"electron_barrier_ev": 2.241, "hole_barrier_ev": 4.198, "r2scan_gap_at_one_k_point_ev": 0.49}, "mean_of_all_stacks": {"electron_barrier_ev": 2.167, "hole_barrier_ev": 4.273, "percent_with_a_gap": 100.0}, "partly_crystallised": false, "strongest_bragg_peak_of_the_cations": 0.232, "mean_atom_of_the_channel_faces": {"bonds_to_insulator_anions": 2.062, "bonds_to_insulator_cations": 0.562, "bonds_along_the_face": 0.125, "share_with_under_four_bonds": 0.0}, "largest_force_left_ev_angstrom": 0.098, "quench_ps": 14.7, "structure_from_learned_potential": {"lattice_angstrom": [[12.272, 0.0, 0.0], [0.0, 12.272, 0.0], [0.0, 0.0, 33.135]], "sites_fractional": [["Ga", 0.0185, 0.0052, 0.4586], ["Ga", 0.2604, 0.2654, 0.4466], ["Ga", 0.0742, 0.5526, 0.4836], ["Ga", 0.2578, 0.7539, 0.4482], ["Ga", 0.6061, 0.0411, 0.4786], ["Ga", 0.7088, 0.2087, 0.4643], ["Ga", 0.4809, 0.4579, 0.4594], ["Ga", 0.6903, 0.7737, 0.4648], ["Sb", 0.1083, 0.4002, 0.4197], ["Sb", 0.3876, 0.1104, 0.4182], ["Sb", 0.1315, 0.8841, 0.4079], ["Sb", 0.3837, 0.6121, 0.4136], ["Sb", 0.6316, 0.3653, 0.4155], ["Sb", 0.873, 0.1247, 0.418], ["Sb", 0.5921, 0.894, 0.4097], ["Sb", 0.8674, 0.6341, 0.4228], ["Ga", 0.9965, 0.254, 0.3724], ["Ga", 0.2609, 0.0107, 0.3678], ["Ga", 0.9896, 0.7452, 0.372], ["Ga", 0.2462, 0.4979, 0.3696], ["Ga", 0.4963, 0.2447, 0.3711], ["Ga", 0.7492, 0.9967, 0.3705], ["Ga", 0.4969, 0.7452, 0.3676], ["Ga", 0.7596, 0.5077, 0.373], ["Sb", 0.125, 0.125, 0.3241], ["Sb", 0.375, 0.375, 0.3241], ["Sb", 0.125, 0.625, 0.3241], ["Sb", 0.375, 0.875, 0.3241], ["Sb", 0.625, 0.125, 0.3241], ["Sb", 0.875, 0.375, 0.3241], ["Sb", 0.625, 0.625, 0.3241], ["Sb", 0.875, 0.875, 0.3241], ["Ga", 0.0, 0.0, 0.2778], ["Ga", 0.25, 0.25, 0.2778], ["Ga", 0.0, 0.5, 0.2778], ["Ga", 0.25, 0.75, 0.2778], ["Ga", 0.5, 0.0, 0.2778], ["Ga", 0.75, 0.25, 0.2778], ["Ga", 0.5, 0.5, 0.2778], ["Ga", 0.75, 0.75, 0.2778], ["Sb", 0.125, 0.375, 0.2315], ["Sb", 0.375, 0.125, 0.2315], ["Sb", 0.125, 0.875, 0.2315], ["Sb", 0.375, 0.625, 0.2315], ["Sb", 0.625, 0.375, 0.2315], ["Sb", 0.875, 0.125, 0.2315], ["Sb", 0.625, 0.875, 0.2315], ["Sb", 0.875, 0.625, 0.2315], ["Ga", 0.0, 0.25, 0.1852], ["Ga", 0.25, 0.0, 0.1852], ["Ga", 0.0, 0.75, 0.1852], ["Ga", 0.25, 0.5, 0.1852], ["Ga", 0.5, 0.25, 0.1852], ["Ga", 0.75, 0.0, 0.1852], ["Ga", 0.5, 0.75, 0.1852], ["Ga", 0.75, 0.5, 0.1852], ["Sb", 0.125, 0.125, 0.1389], ["Sb", 0.375, 0.375, 0.1389], ["Sb", 0.125, 0.625, 0.1389], ["Sb", 0.375, 0.875, 0.1389], ["Sb", 0.625, 0.125, 0.1389], ["Sb", 0.875, 0.375, 0.1389], ["Sb", 0.625, 0.625, 0.1389], ["Sb", 0.875, 0.875, 0.1389], ["Ga", 0.0004, 0.0053, 0.0892], ["Ga", 0.2453, 0.2467, 0.0899], ["Ga", 0.9926, 0.5055, 0.0936], ["Ga", 0.2503, 0.7535, 0.0923], ["Ga", 0.4963, 0.004, 0.0909], ["Ga", 0.7529, 0.2443, 0.0925], ["Ga", 0.4978, 0.5074, 0.0929], ["Ga", 0.7478, 0.748, 0.0902], ["Sb", 0.104, 0.3741, 0.0479], ["Sb", 0.3691, 0.119, 0.0401], ["Sb", 0.1408, 0.8873, 0.0437], ["Sb", 0.3776, 0.6377, 0.0451], ["Sb", 0.6306, 0.3795, 0.0513], ["Sb", 0.8664, 0.1239, 0.0397], ["Sb", 0.6202, 0.8791, 0.0444], ["Sb", 0.8738, 0.6209, 0.0427], ["Ga", 0.9525, 0.287, 0.9968], ["Ga", 0.2719, 0.9807, 0.9834], ["Ga", 0.996, 0.7727, 0.0062], ["Ga", 0.2511, 0.4908, 0.012], ["Ga", 0.4744, 0.2886, 0.0109], ["Ga", 0.77, 0.9636, 0.9953], ["Ga", 0.4748, 0.7886, 0.995], ["Ga", 0.7556, 0.4767, 0.9972], ["O", 0.0403, 0.9167, 0.6868], ["O", 0.7321, 0.5859, 0.6241], ["Mg", 0.9281, 0.3351, 0.7284], ["O", 0.3238, 0.808, 0.4947], ["Mg", 0.8769, 0.8329, 0.9352], ["O", 0.0624, 0.0615, 0.7431], ["Mg", 0.6789, 0.5798, 0.821], ["O", 0.8634, 0.9755, 0.5496], ["O", 0.4193, 0.4764, 0.9122], ["O", 0.9892, 0.8135, 0.8133], ["O", 0.5325, 0.6318, 0.5772], ["O", 0.4101, 0.819, 0.5751], ["O", 0.2436, 0.5, 0.9572], ["Mg", 0.4173, 0.2225, 0.7943], ["O", 0.7504, 0.9333, 0.9402], ["O", 0.82, 0.6158, 0.8422], ["O", 0.7142, 0.0411, 0.8633], ["O", 0.2011, 0.0419, 0.936], ["Al", 0.5048, 0.1014, 0.5628], ["Al", 0.4314, 0.7134, 0.683], ["O", 0.6175, 0.4085, 0.688], ["Mg", 0.5735, 0.4512, 0.9189], ["O", 0.3442, 0.9414, 0.8754], ["Al", 0.3389, 0.182, 0.6983], ["Al", 0.1203, 0.1844, 0.5335], ["O", 0.7683, 0.602, 0.7143], ["O", 0.6462, 0.3181, 0.8965], ["O", 0.0051, 0.2675, 0.5416], ["O", 0.3654, 0.6491, 0.6376], ["O", 0.1409, 0.8291, 0.7539], ["O", 0.0813, 0.2816, 0.7182], ["O", 0.0512, 0.0748, 0.5089], ["Al", 0.2143, 0.9694, 0.8902], ["Al", 0.1534, 0.9531, 0.7192], ["O", 0.9708, 0.6909, 0.8788], ["O", 0.9616, 0.704, 0.7361], ["O", 0.7626, 0.8631, 0.7187], ["O", 0.0727, 0.2246, 0.8699], ["Al", 0.0714, 0.4935, 0.7791], ["O", 0.2004, 0.4457, 0.7595], ["Mg", 0.5148, 0.3859, 0.5561], ["O", 0.3019, 0.6698, 0.7149], ["Al", 0.2496, 0.4957, 0.5573], ["Al", 0.2283, 0.7417, 0.5267], ["O", 0.8414, 0.1987, 0.5913], ["Al", 0.2804, 0.7828, 0.7491], ["O", 0.6637, 0.4237, 0.8259], ["O", 0.0103, 0.1294, 0.6559], ["Al", 0.8604, 0.603, 0.8946], ["O", 0.4345, 0.0621, 0.7001], ["O", 0.0073, 0.273, 0.9447], ["Al", 0.4282, 0.9215, 0.7048], ["O", 0.8326, 0.9898, 0.646], ["Al", 0.1835, 0.2984, 0.7562], ["Al", 0.7256, 0.3165, 0.6878], ["Al", 0.3661, 0.2649, 0.8775], ["Mg", 0.8952, 0.1422, 0.5362], ["O", 0.5332, 0.4927, 0.51], ["O", 0.2201, 0.4877, 0.6084], ["Mg", 0.0063, 0.2211, 0.606], ["O", 0.6565, 0.9499, 0.7893], ["O", 0.8526, 0.3623, 0.67], ["Al", 0.8313, 0.9679, 0.8537], ["Al", 0.0879, 0.7302, 0.9063], ["Mg", 0.055, 0.5447, 0.8599], ["O", 0.7035, 0.2044, 0.8166], ["O", 0.8852, 0.7091, 0.5805], ["Al", 0.7235, 0.3134, 0.8522], ["O", 0.4994, 0.3178, 0.9559], ["O", 0.4304, 0.8516, 0.6579], ["O", 0.6345, 0.1378, 0.5817], ["Al", 0.7296, 0.8962, 0.6647], ["O", 0.7185, 0.9346, 0.4808], ["Al", 0.9382, 0.4349, 0.639], ["O", 0.7735, 0.3095, 0.7371], ["Mg", 0.6639, 0.5487, 0.677], ["O", 0.4993, 0.5671, 0.8177], ["O", 0.3821, 0.7018, 0.8874], ["O", 0.9326, 0.9135, 0.8857], ["Al", 0.9773, 0.9927, 0.6484], ["O", 0.4617, 0.1702, 0.8973], ["O", 0.4925, 0.0898, 0.8215], ["O", 0.6605, 0.5333, 0.9601], ["O", 0.2335, 0.226, 0.5046], ["Mg", 0.246, 0.1012, 0.6235], ["Mg", 0.2647, 0.744, 0.85], ["O", 0.5115, 0.3458, 0.7689], ["O", 0.1998, 0.4988, 0.68], ["Al", 0.91, 0.3568, 0.9188], ["O", 0.2972, 0.634, 0.5535], ["Mg", 0.9923, 0.4242, 0.5466], ["O", 0.973, 0.4821, 0.7412], ["O", 0.3029, 0.1672, 0.846], ["O", 0.6641, 0.3741, 0.5773], ["O", 0.651, 0.7087, 0.7823], ["Al", 0.9511, 0.0909, 0.7754], ["O", 0.1387, 0.4719, 0.5261], ["O", 0.1736, 0.6304, 0.8854], ["Al", 0.9861, 0.2889, 0.8324], ["Al", 0.0892, 0.1505, 0.699], ["O", 0.6811, 0.8548, 0.6168], ["Al", 0.7052, 0.9907, 0.7393], ["Al", 0.7211, 0.2438, 0.5657], ["O", 0.5491, 0.7489, 0.9481], ["O", 0.4718, 0.2482, 0.6952], ["O", 0.1444, 0.7127, 0.6311], ["O", 0.9141, 0.2288, 0.7882], ["Al", 0.8862, 0.7428, 0.8394], ["Al", 0.4007, 0.6803, 0.5873], ["Al", 0.4974, 0.6513, 0.8627], ["Mg", 0.9183, 0.8256, 0.7045], ["Al", 0.2248, 0.6038, 0.6425], ["O", 0.8428, 0.3756, 0.9684], ["O", 0.8262, 0.0712, 0.7498], ["O", 0.4105, 0.0513, 0.5989], ["O", 0.0132, 0.918, 0.6049], ["O", 0.7995, 0.7592, 0.5071], ["Al", 0.9069, 0.5853, 0.7145], ["O", 0.1447, 0.8241, 0.5545], ["O", 0.0913, 0.6213, 0.8004], ["O", 0.4678, 0.2295, 0.5404], ["Al", 0.1651, 0.1606, 0.8374], ["O", 0.0316, 0.7551, 0.9521], ["Al", 0.6529, 0.6589, 0.9345], ["O", 0.6306, 0.9888, 0.6904], ["Mg", 0.0317, 0.9358, 0.543], ["O", 0.946, 0.5566, 0.5134], ["O", 0.4703, 0.7966, 0.7311], ["O", 0.1445, 0.1494, 0.5831], ["O", 0.1602, 0.6763, 0.4845], ["Al", 0.0506, 0.7376, 0.7746], ["O", 0.1401, 0.0217, 0.8475], ["Al", 0.3532, 0.2918, 0.5199], ["Al", 0.3505, 0.3933, 0.9482], ["Al", 0.2825, 0.5226, 0.7225], ["Mg", 0.8429, 0.8698, 0.5975], ["O", 0.7286, 0.5738, 0.5409], ["O", 0.9354, 0.0168, 0.8204], ["O", 0.1204, 0.2363, 0.797], ["O", 0.7786, 0.8364, 0.8394], ["Mg", 0.465, 0.8497, 0.5192], ["O", 0.2933, 0.9076, 0.7225], ["O", 0.6119, 0.5987, 0.8873], ["Mg", 0.6744, 0.7261, 0.7255], ["O", 0.8649, 0.3093, 0.8687], ["O", 0.9419, 0.5688, 0.6604], ["Mg", 0.4782, 0.711, 0.7849], ["Mg", 0.7427, 0.1109, 0.6269], ["Mg", 0.6206, 0.7122, 0.6191], ["O", 0.5727, 0.6781, 0.6758], ["O", 0.9412, 0.4908, 0.9037], ["Al", 0.5915, 0.613, 0.5286], ["Al", 0.6313, 0.0771, 0.8164], ["Al", 0.8531, 0.6495, 0.5338], ["O", 0.3545, 0.4029, 0.5525], ["Al", 0.4427, 0.0466, 0.8692], ["O", 0.6487, 0.1251, 0.946], ["O", 0.8873, 0.8694, 0.9933], ["Al", 0.1374, 0.8389, 0.6086], ["O", 0.1434, 0.8427, 0.8787], ["Mg", 0.142, 0.2122, 0.9237], ["Al", 0.8636, 0.6591, 0.6296], ["O", 0.7905, 0.693, 0.9259], ["O", 0.5386, 0.9645, 0.896], ["O", 0.9654, 0.8891, 0.4869], ["Mg", 0.4458, 0.8428, 0.9105], ["O", 0.0297, 0.4241, 0.8226], ["O", 0.632, 0.1252, 0.7497], ["O", 0.3761, 0.3512, 0.4712], ["O", 0.2659, 0.2603, 0.6566], ["Al", 0.0337, 0.9241, 0.8468], ["Al", 0.3789, 0.9156, 0.6132], ["O", 0.2131, 0.0824, 0.6897], ["O", 0.352, 0.3754, 0.0025], ["O", 0.677, 0.1929, 0.6698], ["O", 0.279, 0.2957, 0.9181], ["Mg", 0.304, 0.5836, 0.9141], ["O", 0.768, 0.2305, 0.5154], ["O", 0.5744, 0.7316, 0.4998], ["O", 0.0559, 0.3594, 0.6303], ["O", 0.3706, 0.8738, 0.9658], ["Al", 0.1924, 0.3815, 0.646], ["Al", 0.5007, 0.3748, 0.7173], ["Al", 0.7463, 0.4892, 0.584], ["Al", 0.5674, 0.1316, 0.6987], ["Al", 0.5709, 0.2247, 0.9257], ["Al", 0.7586, 0.1994, 0.7673], ["O", 0.4278, 0.3404, 0.8397], ["O", 0.8479, 0.7812, 0.655], ["O", 0.413, 0.4839, 0.7144], ["O", 0.3228, 0.7412, 0.7962], ["O", 0.8847, 0.4568, 0.5897], ["Al", 0.5209, 0.4209, 0.8134], ["O", 0.2389, 0.9342, 0.6212], ["Al", 0.6597, 0.015, 0.9144], ["O", 0.5166, 0.0032, 0.5216], ["Al", 0.652, 0.8227, 0.8148], ["Al", 0.835, 0.8984, 0.5069], ["O", 0.3045, 0.2291, 0.7481], ["O", 0.5357, 0.7788, 0.8402]]}, "structure_after_r2scan": {"lattice_angstrom": [[12.272, 0.0, 0.0], [0.0, 12.272, 0.0], [0.0, 0.0, 33.135]], "sites_fractional": [["Ga", 0.0247, 0.0002, 0.4621], ["Ga", 0.2656, 0.2659, 0.4511], ["Ga", 0.0853, 0.5443, 0.4886], ["Ga", 0.2618, 0.7494, 0.4522], ["Ga", 0.6132, 0.0368, 0.4835], ["Ga", 0.7147, 0.2029, 0.4672], ["Ga", 0.4868, 0.4561, 0.4627], ["Ga", 0.6919, 0.7775, 0.4727], ["Sb", 0.1124, 0.3993, 0.4223], ["Sb", 0.3871, 0.1102, 0.4184], ["Sb", 0.1365, 0.8805, 0.4112], ["Sb", 0.3864, 0.6096, 0.4164], ["Sb", 0.6348, 0.3611, 0.4183], ["Sb", 0.8773, 0.1202, 0.4209], ["Sb", 0.6021, 0.8849, 0.4115], ["Sb", 0.8579, 0.6397, 0.4212], ["Ga", 0.9954, 0.2511, 0.3735], ["Ga", 0.2597, 0.0083, 0.3681], ["Ga", 0.9931, 0.7475, 0.3726], ["Ga", 0.2484, 0.4988, 0.3708], ["Ga", 0.4984, 0.2459, 0.3715], ["Ga", 0.752, 0.999, 0.3712], ["Ga", 0.4961, 0.7434, 0.3685], ["Ga", 0.7548, 0.5039, 0.3728], ["Sb", 0.125, 0.125, 0.3241], ["Sb", 0.375, 0.375, 0.3241], ["Sb", 0.125, 0.625, 0.3241], ["Sb", 0.375, 0.875, 0.3241], ["Sb", 0.625, 0.125, 0.3241], ["Sb", 0.875, 0.375, 0.3241], ["Sb", 0.625, 0.625, 0.3241], ["Sb", 0.875, 0.875, 0.3241], ["Ga", 0.0, 0.0, 0.2778], ["Ga", 0.25, 0.25, 0.2778], ["Ga", 0.0, 0.5, 0.2778], ["Ga", 0.25, 0.75, 0.2778], ["Ga", 0.5, 0.0, 0.2778], ["Ga", 0.75, 0.25, 0.2778], ["Ga", 0.5, 0.5, 0.2778], ["Ga", 0.75, 0.75, 0.2778], ["Sb", 0.125, 0.375, 0.2315], ["Sb", 0.375, 0.125, 0.2315], ["Sb", 0.125, 0.875, 0.2315], ["Sb", 0.375, 0.625, 0.2315], ["Sb", 0.625, 0.375, 0.2315], ["Sb", 0.875, 0.125, 0.2315], ["Sb", 0.625, 0.875, 0.2315], ["Sb", 0.875, 0.625, 0.2315], ["Ga", 0.0, 0.25, 0.1852], ["Ga", 0.25, 0.0, 0.1852], ["Ga", 0.0, 0.75, 0.1852], ["Ga", 0.25, 0.5, 0.1852], ["Ga", 0.5, 0.25, 0.1852], ["Ga", 0.75, 0.0, 0.1852], ["Ga", 0.5, 0.75, 0.1852], ["Ga", 0.75, 0.5, 0.1852], ["Sb", 0.125, 0.125, 0.1389], ["Sb", 0.375, 0.375, 0.1389], ["Sb", 0.125, 0.625, 0.1389], ["Sb", 0.375, 0.875, 0.1389], ["Sb", 0.625, 0.125, 0.1389], ["Sb", 0.875, 0.375, 0.1389], ["Sb", 0.625, 0.625, 0.1389], ["Sb", 0.875, 0.875, 0.1389], ["Ga", 0.001, 0.0054, 0.0898], ["Ga", 0.2466, 0.2453, 0.0903], ["Ga", 0.9935, 0.5046, 0.0944], ["Ga", 0.2508, 0.7537, 0.0932], ["Ga", 0.4963, 0.0037, 0.092], ["Ga", 0.755, 0.2424, 0.0937], ["Ga", 0.4988, 0.5069, 0.0937], ["Ga", 0.7491, 0.7467, 0.091], ["Sb", 0.1066, 0.3736, 0.0491], ["Sb", 0.3711, 0.1177, 0.0411], ["Sb", 0.1428, 0.8882, 0.0453], ["Sb", 0.3784, 0.6366, 0.0467], ["Sb", 0.6333, 0.3786, 0.0536], ["Sb", 0.8676, 0.1231, 0.0411], ["Sb", 0.6204, 0.8777, 0.0471], ["Sb", 0.875, 0.6199, 0.044], ["Ga", 0.9569, 0.2857, 0.9998], ["Ga", 0.2739, 0.9781, 0.986], ["Ga", 0.9974, 0.7723, 0.0095], ["Ga", 0.2549, 0.4889, 0.0138], ["Ga", 0.4773, 0.2876, 0.0144], ["Ga", 0.7698, 0.961, 0.9991], ["Ga", 0.4767, 0.7853, 0.9987], ["Ga", 0.758, 0.475, 1.0], ["O", 0.047, 0.9118, 0.6915], ["O", 0.7399, 0.5806, 0.6283], ["Mg", 0.936, 0.3261, 0.7373], ["O", 0.3278, 0.8041, 0.4989], ["Mg", 0.879, 0.8318, 0.9396], ["O", 0.0611, 0.0579, 0.748], ["Mg", 0.6839, 0.5723, 0.8235], ["O", 0.8734, 0.9691, 0.5544], ["O", 0.4249, 0.4678, 0.9117], ["O", 0.9908, 0.8099, 0.8173], ["O", 0.5398, 0.6245, 0.5822], ["O", 0.416, 0.8128, 0.5798], ["O", 0.2553, 0.4994, 0.9594], ["Mg", 0.444, 0.2139, 0.7902], ["O", 0.7465, 0.9262, 0.9449], ["O", 0.8225, 0.611, 0.8464], ["O", 0.7135, 0.0353, 0.8701], ["O", 0.2063, 0.0401, 0.9391], ["Al", 0.5115, 0.0964, 0.5667], ["Al", 0.4385, 0.7093, 0.6874], ["O", 0.6281, 0.4026, 0.6906], ["Mg", 0.5798, 0.4493, 0.9214], ["O", 0.3434, 0.9258, 0.8776], ["Al", 0.3458, 0.1777, 0.6997], ["Al", 0.1261, 0.1805, 0.5368], ["O", 0.7739, 0.5945, 0.7199], ["O", 0.6586, 0.315, 0.9024], ["O", 0.0119, 0.2637, 0.5457], ["O", 0.3724, 0.6431, 0.6423], ["O", 0.1453, 0.8254, 0.7586], ["O", 0.0926, 0.278, 0.7239], ["O", 0.0561, 0.0721, 0.512], ["Al", 0.2164, 0.9728, 0.8919], ["Al", 0.1577, 0.9504, 0.7245], ["O", 0.973, 0.6901, 0.8828], ["O", 0.9658, 0.6986, 0.7409], ["O", 0.768, 0.8607, 0.7236], ["O", 0.0776, 0.2166, 0.8735], ["Al", 0.0806, 0.4882, 0.7837], ["O", 0.2108, 0.445, 0.7635], ["Mg", 0.5241, 0.3809, 0.5595], ["O", 0.3099, 0.6667, 0.7203], ["Al", 0.2591, 0.4899, 0.5614], ["Al", 0.2346, 0.736, 0.531], ["O", 0.8484, 0.1918, 0.5947], ["Al", 0.2849, 0.7806, 0.754], ["O", 0.6626, 0.4167, 0.8315], ["O", 0.0172, 0.1253, 0.6605], ["Al", 0.8648, 0.6008, 0.8988], ["O", 0.4385, 0.0575, 0.7001], ["O", 0.0132, 0.2724, 0.9482], ["Al", 0.431, 0.9178, 0.7084], ["O", 0.8412, 0.9839, 0.6509], ["Al", 0.2008, 0.297, 0.7596], ["Al", 0.7368, 0.3112, 0.6915], ["Al", 0.3724, 0.2595, 0.8809], ["Mg", 0.9025, 0.1379, 0.5391], ["O", 0.5408, 0.4891, 0.5135], ["O", 0.2291, 0.4814, 0.6123], ["Mg", 0.0123, 0.2155, 0.6099], ["O", 0.6597, 0.9481, 0.7945], ["O", 0.8648, 0.3544, 0.6754], ["Al", 0.8315, 0.9638, 0.859], ["Al", 0.0908, 0.7307, 0.9101], ["Mg", 0.0622, 0.5468, 0.8633], ["O", 0.7032, 0.1969, 0.8208], ["O", 0.8938, 0.7023, 0.5847], ["Al", 0.7284, 0.3078, 0.8563], ["O", 0.5048, 0.3185, 0.9598], ["O", 0.4338, 0.8461, 0.6621], ["O", 0.6408, 0.1318, 0.586], ["Al", 0.7374, 0.8907, 0.6689], ["O", 0.7253, 0.9301, 0.4873], ["Al", 0.9471, 0.429, 0.6442], ["O", 0.7778, 0.3042, 0.7421], ["Mg", 0.6717, 0.5444, 0.6811], ["O", 0.5021, 0.5613, 0.8214], ["O", 0.3895, 0.6981, 0.8917], ["O", 0.9338, 0.9139, 0.8908], ["Al", 0.9857, 0.9882, 0.653], ["O", 0.475, 0.1724, 0.8997], ["O", 0.4923, 0.0831, 0.8254], ["O", 0.6604, 0.5316, 0.9641], ["O", 0.2403, 0.2231, 0.5084], ["Mg", 0.2494, 0.0944, 0.6267], ["Mg", 0.2838, 0.7713, 0.8557], ["O", 0.5285, 0.3442, 0.7705], ["O", 0.2098, 0.4931, 0.6839], ["Al", 0.9143, 0.3554, 0.9226], ["O", 0.3044, 0.6288, 0.558], ["Mg", 0.9998, 0.4195, 0.5512], ["O", 0.9785, 0.4758, 0.7472], ["O", 0.3025, 0.1386, 0.8631], ["O", 0.6729, 0.3681, 0.5814], ["O", 0.656, 0.7043, 0.7862], ["Al", 0.9484, 0.0888, 0.7801], ["O", 0.1472, 0.465, 0.5311], ["O", 0.1764, 0.6316, 0.8904], ["Al", 0.9932, 0.2878, 0.838], ["Al", 0.0937, 0.1472, 0.7044], ["O", 0.6892, 0.85, 0.621], ["Al", 0.7045, 0.987, 0.7433], ["Al", 0.7279, 0.237, 0.5694], ["O", 0.5537, 0.7479, 0.9524], ["O", 0.4798, 0.2449, 0.6964], ["O", 0.1509, 0.7063, 0.6356], ["O", 0.9349, 0.2283, 0.7933], ["Al", 0.8882, 0.7378, 0.8428], ["Al", 0.4081, 0.6741, 0.5918], ["Al", 0.5023, 0.6472, 0.866], ["Mg", 0.9248, 0.8205, 0.709], ["Al", 0.232, 0.5974, 0.6461], ["O", 0.8468, 0.3731, 0.9724], ["O", 0.8203, 0.0742, 0.7554], ["O", 0.4169, 0.0454, 0.6026], ["O", 0.0207, 0.9119, 0.6099], ["O", 0.8077, 0.7536, 0.511], ["Al", 0.9129, 0.5783, 0.7197], ["O", 0.1522, 0.819, 0.5592], ["O", 0.0948, 0.617, 0.8047], ["O", 0.4764, 0.2238, 0.5436], ["Al", 0.173, 0.1537, 0.8417], ["O", 0.0323, 0.7554, 0.9558], ["Al", 0.6565, 0.6572, 0.9381], ["O", 0.6373, 0.9843, 0.6935], ["Mg", 0.0418, 0.9334, 0.5475], ["O", 0.9544, 0.551, 0.5167], ["O", 0.4764, 0.7948, 0.735], ["O", 0.1474, 0.1394, 0.5861], ["O", 0.1664, 0.6707, 0.4891], ["Al", 0.0552, 0.7334, 0.7793], ["O", 0.1406, 0.0154, 0.8477], ["Al", 0.3617, 0.2871, 0.5235], ["Al", 0.3585, 0.3911, 0.9507], ["Al", 0.2918, 0.5198, 0.7264], ["Mg", 0.8522, 0.8635, 0.602], ["O", 0.7363, 0.5689, 0.5455], ["O", 0.931, 0.0123, 0.8245], ["O", 0.1539, 0.239, 0.8028], ["O", 0.7807, 0.8317, 0.8446], ["Mg", 0.4673, 0.8463, 0.5239], ["O", 0.2984, 0.9065, 0.7284], ["O", 0.6164, 0.5964, 0.8912], ["Mg", 0.6825, 0.7212, 0.7296], ["O", 0.8701, 0.3068, 0.8724], ["O", 0.948, 0.5628, 0.6656], ["Mg", 0.4823, 0.7083, 0.7883], ["Mg", 0.7511, 0.1038, 0.6303], ["Mg", 0.6286, 0.7076, 0.6234], ["O", 0.5801, 0.6741, 0.6803], ["O", 0.9453, 0.489, 0.9082], ["Al", 0.5988, 0.6077, 0.5335], ["Al", 0.632, 0.068, 0.8254], ["Al", 0.8614, 0.6436, 0.5377], ["O", 0.3639, 0.3973, 0.5565], ["Al", 0.4343, 0.0464, 0.8732], ["O", 0.6489, 0.1208, 0.9527], ["O", 0.8884, 0.87, 0.9979], ["Al", 0.1443, 0.8326, 0.6131], ["O", 0.1427, 0.8456, 0.8838], ["Mg", 0.1486, 0.2092, 0.927], ["Al", 0.8716, 0.653, 0.634], ["O", 0.7947, 0.6891, 0.9308], ["O", 0.5316, 0.9674, 0.9018], ["O", 0.9747, 0.8838, 0.4912], ["Mg", 0.4503, 0.8385, 0.9154], ["O", 0.0411, 0.4205, 0.8281], ["O", 0.6215, 0.1216, 0.7514], ["O", 0.3823, 0.3482, 0.4749], ["O", 0.2733, 0.2541, 0.6588], ["Al", 0.0328, 0.9212, 0.8508], ["Al", 0.3846, 0.9106, 0.6173], ["O", 0.2171, 0.079, 0.6955], ["O", 0.3552, 0.3732, 0.0056], ["O", 0.6877, 0.1872, 0.6737], ["O", 0.2858, 0.2933, 0.9215], ["Mg", 0.3079, 0.5777, 0.914], ["O", 0.7726, 0.223, 0.5188], ["O", 0.5795, 0.7296, 0.5066], ["O", 0.0644, 0.3541, 0.6342], ["O", 0.3735, 0.8714, 0.9703], ["Al", 0.2005, 0.3761, 0.6497], ["Al", 0.5099, 0.371, 0.7189], ["Al", 0.7546, 0.4836, 0.5883], ["Al", 0.5716, 0.1262, 0.6988], ["Al", 0.5788, 0.2238, 0.9306], ["Al", 0.7397, 0.1944, 0.7691], ["O", 0.4246, 0.3244, 0.838], ["O", 0.8528, 0.7739, 0.6601], ["O", 0.4226, 0.4808, 0.7182], ["O", 0.3301, 0.7445, 0.8013], ["O", 0.8931, 0.4521, 0.5947], ["Al", 0.5212, 0.4145, 0.8164], ["O", 0.2449, 0.9285, 0.626], ["Al", 0.6554, 0.0106, 0.9205], ["O", 0.5228, 0.9978, 0.5259], ["Al", 0.6565, 0.818, 0.8185], ["Al", 0.8451, 0.8928, 0.5116], ["O", 0.3211, 0.2282, 0.7494], ["O", 0.5406, 0.7752, 0.8441]]}, "definitions": "The barrier for holes is the channel's valence edge less the insulator's, and that for electrons is the insulator's conduction edge less the channel's. By our own rule, the glass's valence edge passes over one filled level for every 20 anions, which in oxides usually puts it 0.2 to 0.7 eV under the highest, and with nitrogen can put it further. Its conduction edge passes over up to as many empty levels that are spread over fewer than ten atoms.", "run_times": ["r²SCAN and HSE06 on the channel's crystal in our DFT code (8 atoms): 64 s on 16 vCPUs (AMD EPYC).", "melt, quench and vibrations of the glass with PET-MAD, 6 runs (127 atoms): 1,155 to 2,069 s each on 4 vCPUs (AMD EPYC, Intel Xeon).", "r²SCAN relaxation of the glass in our DFT code, 6 runs (127 atoms): 81 to 301 s each on 16 vCPUs (AMD EPYC, Intel Xeon).", "levels of the glass in our DFT code, once with HSE06 and twice with dielectric-dependent PBE0, 6 runs (127 atoms): 262 to 543 s each on 16 vCPUs (Intel Xeon).", "melt and quench of the insulator on the channel with PET-MAD, 10 runs (288 atoms): 866 to 2,105 s each on 16 vCPUs (AMD EPYC, Intel Xeon).", "r²SCAN relaxation of the stack in our DFT code, 10 runs (288 atoms): 220 to 825 s each on 16 vCPUs (AMD EPYC, Intel Xeon)."]}